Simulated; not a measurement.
{"formula": "ScBO3", "space_group": "R-3c", "property": "phonon spectrum", "method": {"name": "harmonic phonons by finite displacements in r²SCAN", "program": "The DFT code for the forces and phonopy 4.13 for the interpolation, with our own scripts for the force constants and sums", "known_error": "In our tests of r²SCAN on insulators without moments, the highest optical frequency at Γ, without any longitudinal shift, was typically 1.3% from the measured one (91 crystals) and the entropy at 298 K 1.2% (62), with nine in ten within about 6 and 4%, but one soft polar mode was 30% too low."}, "notes": ["The force constants are from frozen waves at 8 distinct wavevectors, on a superlattice that is at least 15 Å across.", "The LO–TO splitting is from Born charges and ε∞ found by perturbation theory with r²SCAN.", "The optical frequencies at Γ are without the shift of the longitudinal modes.", "The sums over the modes are given whether or not the crystal survives to each temperature, and leave out anharmonicity and thermal expansion.", "An instability between the calculated wavevectors could be missed, as could a weak one to a uniform strain.", "The Debye temperature is that of a Debye spectrum with the same mean frequency, and can lie far from the usual one, which rests on the sound waves.", "The dispersion's lines are in the reciprocal axes of the conventional cell, and run from Γ up to the wave that doubles the primitive cell. A point with * is interpolated, which is least sure for the lowest branches, and can make a real mode imaginary. At ζ = 0 the longitudinal modes have their shift for that direction.", "Wavevectors q are in the reciprocal axes of the conventional cell.", "The remaining notes are on the crystal's structure and ground state.", "The gap in r²SCAN is typically 20 to 30% too narrow, by our tests."], "values": {"has_imaginary_modes": false, "highest_frequency_cm-1": 1383, "optical_frequencies_at_gamma_cm-1": [187, 187, 228, 246, 246, 274, 274, 314, 340, 340, 348, 378, 392, 392, 480, 630, 630, 635, 635, 708, 748, 935, 935, 1212, 1212, 1235, 1235], "highest_longitudinal_frequency_at_gamma_cm-1": 1383, "frequencies_at_zone_boundary_cm-1": {"q = (0, 1/2, 1)": [121, 147, 170, 180, 205, 232, 247, 260, 281, 283, 321, 352, 358, 363, 380, 405, 406, 418, 598, 618, 634, 665, 724, 729, 940, 942, 1240, 1244, 1254, 1344], "q = (0, 0, 3/2)": [146, 146, 146, 146, 233, 233, 259, 259, 259, 259, 316, 316, 367, 367, 367, 367, 485, 485, 633, 633, 633, 633, 784, 784, 935, 935, 1224, 1224, 1224, 1224], "q = (1/2, 0, 1/2)": [164, 164, 187, 187, 241, 241, 243, 243, 285, 285, 302, 302, 371, 371, 375, 375, 419, 419, 607, 607, 654, 654, 725, 725, 939, 939, 1240, 1240, 1310, 1310]}, "dispersion_cm-1": {"(ζ, 0, 0)": {"ζ = 0": [0, 0, 0, 188, 203, 228, 246, 246, 274, 275, 314, 340, 349, 378, 392, 392, 480, 504, 630, 635, 635, 647, 708, 748, 935, 935, 1212, 1235, 1235, 1383], "ζ = 3/4": [113, 118, 169, 211, 219, 221, 250, 266, 269, 280, 304, 346, 348, 370, 379, 382, 439, 449, 616, 622, 642, 646, 745, 746, 937, 938, 1228, 1235, 1270, 1283], "ζ = 3/2": [121, 147, 170, 180, 205, 232, 247, 260, 281, 283, 321, 352, 358, 363, 380, 405, 406, 418, 598, 618, 634, 665, 724, 729, 940, 942, 1240, 1244, 1254, 1344]}, "(ζ, ζ, 0)": {"ζ = 0": [0, 0, 0, 188, 203, 228, 246, 246, 274, 275, 314, 340, 349, 378, 392, 392, 480, 504, 630, 635, 635, 647, 708, 748, 935, 935, 1212, 1235, 1235, 1383], "ζ = 1/3*": [146, 167, 176, 190, 206, 229, 253, 258, 290, 308, 313, 325, 359, 364, 368, 373, 409, 420, 610, 614, 644, 647, 724, 725, 939, 941, 1242, 1245, 1306, 1312], "ζ = 1/2": [121, 147, 170, 180, 205, 232, 247, 260, 281, 283, 321, 352, 358, 363, 380, 405, 406, 418, 598, 618, 634, 665, 724, 729, 940, 942, 1240, 1244, 1254, 1344]}, "(0, 0, ζ)": {"ζ = 0": [0, 0, 0, 188, 188, 246, 246, 271, 274, 274, 314, 340, 340, 378, 392, 392, 480, 493, 630, 630, 635, 635, 748, 812, 935, 935, 1212, 1212, 1235, 1235], "ζ = 3/4*": [78, 78, 129, 185, 185, 240, 240, 277, 277, 286, 297, 346, 346, 353, 386, 386, 485, 487, 631, 631, 635, 635, 759, 804, 934, 935, 1215, 1215, 1232, 1232], "ζ = 3/2": [146, 146, 146, 146, 233, 233, 259, 259, 259, 259, 316, 316, 367, 367, 367, 367, 485, 485, 633, 633, 633, 633, 784, 784, 935, 935, 1224, 1224, 1224, 1224]}}, "density_of_states": {"bin_width_cm-1": 100, "percent_of_modes": [1, 12, 20, 20, 7, 0, 13, 7, 0, 7, 0, 0, 10, 3]}, "mean_frequency_cm-1": 536, "mean_frequency_by_element_cm-1": {"Sc": 268, "B": 892, "O": 506}, "debye_temperature_of_the_mean_frequency_K": 1027, "widest_gap_cm-1": 270, "branch_groups": [{"branches": 18, "range_cm-1": [0, 504], "kinetic_energy_percent": {"O": 60, "Sc": 33}}, {"branches": 4, "range_cm-1": [598, 665], "kinetic_energy_percent": {"O": 91}}, {"branches": 2, "range_cm-1": [708, 812], "kinetic_energy_percent": {"B": 69, "O": 30}}, {"branches": 2, "range_cm-1": [934, 942], "kinetic_energy_percent": {"O": 99}}, {"branches": 4, "range_cm-1": [1212, 1383], "kinetic_energy_percent": {"B": 74, "O": 26}}], "zero_point_energy_meV_per_atom": 99.6, "vibrational_free_energy_meV_per_atom": {"50 K": 100, "100 K": 99, "200 K": 94, "298 K": 83, "600 K": 19, "1000 K": -116}, "vibrational_entropy_J_per_K_mol_atoms": {"50 K": 0.3, "100 K": 2.2, "200 K": 8.0, "298 K": 13.4, "600 K": 26.4, "1000 K": 37.8}, "isochoric_heat_capacity_J_per_K_mol_atoms": {"50 K": 1.1, "100 K": 5.1, "200 K": 11.7, "298 K": 15.6, "600 K": 21.1, "1000 K": 23.3}, "isochoric_specific_heat_at_298_K_J_per_g_K": 0.751, "mean_on_site_force_constant_N_per_m": {"Sc": 231, "B": 609, "O": 325}, "rms_displacement_along_one_axis_at_298_K_Å": {"Sc": 0.066, "B": 0.068, "O": 0.076}, "rms_displacement_along_one_axis_at_0_K_Å": {"Sc": 0.041, "B": 0.051, "O": 0.054}, "rms_displacement_by_axis_at_298_K_Å": {"Sc": {"c": 0.066, "perpendicular to c": 0.066}, "B": {"c": 0.075, "perpendicular to c": 0.064}, "O": {"c": 0.086, "perpendicular to c": 0.07}}}, "structure": {"cell": {"a": 4.763, "c": 15.302}, "sites": [["Sc", "6b", 0, 0, 0], ["B", "6a", 0, 0, 0.25], ["O", "18e", 0.2893, 0, 0.25]], "relaxed_in": "r²SCAN", "starting_structure": "a measured one from the Crystallography Open Database"}, "ground_state": {"method": "r²SCAN", "program": "dft", "energy_above_hull_meV_per_atom": 0, "magnetic_order": "none"}, "notes_on_the_results": {"notes": ["The zone's boundary is listed only where a wave doubles the cell. The softest mode there has 74% of its kinetic energy on Sc and 22% on O. Sc moves furthest."]}, "run_times": {"this_property": ["r²SCAN single point, 30 runs: from 6 s (10 atoms, 128 k-points) to 24 s (20 atoms, 64 k-points) on 4 vCPUs (AMD EPYC), summing to 9.1 min.", "r²SCAN single point, 33 runs (40 atoms, 32 k-points): 11 to 20 s each on 16 vCPUs (AMD EPYC), summing to 8.0 min.", "r²SCAN DFPT permittivity and Born charges with their ground state (10 atoms, 108 k-points, further k-points of its own for the field's response): 12 s on 4 vCPUs (AMD EPYC).", "phonopy, phonon spectrum and thermal properties from given force constants (10 atoms): 3 s on 4 vCPUs (AMD EPYC).", "phonopy, phonon density of states from given force constants (10 atoms): 3 s on 4 vCPUs (AMD EPYC).", "phonopy, phonon dispersion from given force constants (10 atoms): 2 s on 4 vCPUs (AMD EPYC).", "Together these used 2.8 vCPU-hours."]}}